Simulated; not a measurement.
{"formula": "Ba3SrMg2Te2O12", "space_group": "R3m", "property": "Raman spectrum", "method": {"name": "harmonic modes at Γ, from force constants, Born charges and Raman tensors by perturbation theory in r²SCAN, with Placzek's formula for a powder's areas at 532 nm and 300 K, off resonance", "program": "The DFT code, with our own scripts for the modes, their symmetries and their areas", "known_error": "In our tests on 40 insulators, half of 110 measured Raman lines were met within 1.4%, and nine in ten within 7%; the line of largest area was the one that is measured strongest in 8 of 10 crystals (whose spectra we took from memory), and no efficiency was set against a measured one."}, "notes": ["Strongest means of largest area. Widths aren't calculated, and a narrow line may stand taller.", "Only a few kinds of bond are examined in naming a mode's motion, so it may also stretch others.", "Polar modes are given at their transverse frequencies, with only the Raman area that is scattered within about 15 cm⁻¹ of those. Their longitudinal and oblique waves scatter at other frequencies, and are left out of the lines, the total and the shares.", "Stability away from Γ wasn't calculated.", "The values leave out spin–orbit coupling.", "The remaining notes are on the crystal's structure and ground state.", "The gap in r²SCAN is typically 20 to 30% too narrow, by our tests."], "caution": "Some of these results are doubtful; see the notes after them.", "values": {"lines_allowed_by_symmetry": 34, "strongest_line_cm-1": 746, "strongest_line_percent_of_area": 29, "strongest_line_efficiency_1e-9_per_cm_per_sr": 100, "total_efficiency_1e-9_per_cm_per_sr": 350, "lines": [{"frequency_cm-1": 89, "symmetry": "E", "area_percent_of_strongest": 1, "kinetic_energy_and_motion": "Ba 42%, Sr 29%, Te 19%"}, {"frequency_cm-1": 97, "symmetry": "E", "area_percent_of_strongest": 6, "kinetic_energy_and_motion": "Sr 45%, Ba 28%, O 20%"}, {"frequency_cm-1": 112, "symmetry": "E", "area_percent_of_strongest": "<1", "kinetic_energy_and_motion": "O 73%, Ba 23%"}, {"frequency_cm-1": 112, "symmetry": "A1", "area_percent_of_strongest": 1, "kinetic_energy_and_motion": "Sr 65%, Ba 29%"}, {"frequency_cm-1": 122, "symmetry": "E", "area_percent_of_strongest": 18, "kinetic_energy_and_motion": "Ba 64%, O 19%"}, {"frequency_cm-1": 123, "symmetry": "A1", "area_percent_of_strongest": 8, "kinetic_energy_and_motion": "Ba 74%, Sr 21%"}, {"frequency_cm-1": 126, "symmetry": "A1", "area_percent_of_strongest": 8, "kinetic_energy_and_motion": "Ba 93%"}, {"frequency_cm-1": 146, "symmetry": "E", "area_percent_of_strongest": 3, "kinetic_energy_and_motion": "Ba 56%, Te 22%, O 20%"}, {"frequency_cm-1": 150, "symmetry": "A1", "area_percent_of_strongest": "<1", "kinetic_energy_and_motion": "Ba 54%, Te 25%, O 19%"}, {"frequency_cm-1": 162, "symmetry": "E", "area_percent_of_strongest": "<1", "kinetic_energy_and_motion": "Ba 37%, O 32%, Te 30%"}, {"frequency_cm-1": 188, "symmetry": "E", "area_percent_of_strongest": "<1", "kinetic_energy_and_motion": "O 88%"}, {"frequency_cm-1": 194, "symmetry": "A1", "area_percent_of_strongest": "<1", "kinetic_energy_and_motion": "Te 72%, O 25%"}, {"frequency_cm-1": 285, "symmetry": "E", "area_percent_of_strongest": "<1", "kinetic_energy_and_motion": "O 94%"}, {"frequency_cm-1": 286, "symmetry": "E", "area_percent_of_strongest": "<1", "kinetic_energy_and_motion": "Mg 79%, O 20%"}, {"frequency_cm-1": 289, "symmetry": "A1", "area_percent_of_strongest": "<1", "kinetic_energy_and_motion": "Mg 80%, O 19%"}, {"frequency_cm-1": 296, "symmetry": "E", "area_percent_of_strongest": "<1", "kinetic_energy_and_motion": "Mg 85%"}, {"frequency_cm-1": 308, "symmetry": "A1", "area_percent_of_strongest": "<1", "kinetic_energy_and_motion": "Mg 81%"}, {"frequency_cm-1": 318, "symmetry": "E", "area_percent_of_strongest": "<1", "kinetic_energy_and_motion": "O 94%"}, {"frequency_cm-1": 375, "symmetry": "E", "area_percent_of_strongest": "<1", "kinetic_energy_and_motion": "O 64%, Te 32%"}, {"frequency_cm-1": 377, "symmetry": "A1", "area_percent_of_strongest": "<1", "kinetic_energy_and_motion": "O 49%, Te 37%"}, {"frequency_cm-1": 378, "symmetry": "E", "area_percent_of_strongest": "<1", "kinetic_energy_and_motion": "O 56%, Te 34%"}, {"frequency_cm-1": 395, "symmetry": "E", "area_percent_of_strongest": "<1", "kinetic_energy_and_motion": "O 97%"}, {"frequency_cm-1": 408, "symmetry": "A1", "area_percent_of_strongest": 25, "kinetic_energy_and_motion": "O 99%"}, {"frequency_cm-1": 410, "symmetry": "E", "area_percent_of_strongest": 55, "kinetic_energy_and_motion": "O 99%"}, {"frequency_cm-1": 448, "symmetry": "A1", "area_percent_of_strongest": 2, "kinetic_energy_and_motion": "O 86%"}, {"frequency_cm-1": 468, "symmetry": "A1", "area_percent_of_strongest": "<1", "kinetic_energy_and_motion": "O 89%"}, {"frequency_cm-1": 548, "symmetry": "E", "area_percent_of_strongest": 1, "kinetic_energy_and_motion": "O 100%; stretches Te–O"}, {"frequency_cm-1": 598, "symmetry": "E", "area_percent_of_strongest": "<1", "kinetic_energy_and_motion": "O 99%; stretches Te–O"}, {"frequency_cm-1": 609, "symmetry": "E", "area_percent_of_strongest": "<1", "kinetic_energy_and_motion": "O 90%; stretches Te–O"}, {"frequency_cm-1": 638, "symmetry": "A1", "area_percent_of_strongest": "<1", "kinetic_energy_and_motion": "O 90%; stretches Te–O"}, {"frequency_cm-1": 643, "symmetry": "E", "area_percent_of_strongest": "<1", "kinetic_energy_and_motion": "O 91%; stretches Te–O"}, {"frequency_cm-1": 724, "symmetry": "A1", "area_percent_of_strongest": 59, "kinetic_energy_and_motion": "O 97%; stretches Te–O"}, {"frequency_cm-1": 730, "symmetry": "A1", "area_percent_of_strongest": 53, "kinetic_energy_and_motion": "O 95%; stretches Te–O"}, {"frequency_cm-1": 746, "symmetry": "A1", "area_percent_of_strongest": 100, "kinetic_energy_and_motion": "O 94%; stretches Te–O"}], "optical_modes_by_where_symmetry_allows_them": {"Raman and infrared": "15A1 + 19E", "neither Raman nor infrared": "4A2"}, "mean_electronic_permittivity": 3.68}, "structure": {"cell": {"a": 5.719, "c": 27.992}, "sites": [["Ba", "3a", 0, 0, 0], ["Ba", "3a", 0, 0, 0.2495], ["Ba", "3a", 0, 0, 0.4992], ["Sr", "3a", 0, 0, 0.7498], ["Mg", "3a", 0, 0, 0.1242], ["Mg", "3a", 0, 0, 0.6251], ["Te", "3a", 0, 0, 0.3753], ["Te", "3a", 0, 0, 0.8739], ["O", "9b", 0.1579, 0.8421, 0.8335], ["O", "9b", 0.1608, 0.8392, 0.336], ["O", "9b", 0.1739, 0.8261, 0.0815], ["O", "9b", 0.1741, 0.8259, 0.5807]], "relaxed_in": "r²SCAN", "starting_structure": "a calculated one from the Materials Project"}, "ground_state": {"method": "r²SCAN", "program": "dft", "energy_above_hull_meV_per_atom": 5, "magnetic_order": "none"}, "notes_on_the_results": {"notes": ["In the vibration at 746 cm⁻¹, with the largest move of an atom taken as 0.1 Å, the first-order changes of length include −0.02 to +0.11 Å for Te–O (1.93 to 1.94 Å long) and −0.10 to +0.01 Å for Mg–O (2.10 to 2.12 Å long, and changing most at 2.10).", "For the three strongest lines, the sites with at least 15% of the kinetic energy are: O3 (59%) and O1 (33%) in the A1 line at 746 cm⁻¹; O4 (56%) and O1 (32%) in the A1 line at 724 cm⁻¹; O1 (29%), O2 (26%), O3 (22%) and O4 (21%) in the E line at 410 cm⁻¹. An element's sites are numbered in the structure's order.", "With a least direct gap of only 3.01 eV in r²SCAN, the Raman strengths are rough, and in our test a gap of 1.2 eV gave ZnO the wrong strongest line. They grow fast as a gap narrows, so any error in the gap shows in them, and a laser of 2.33 eV that is near the real gap, or above it, gives other strengths, by resonance."]}, "run_times": {"this_property": ["r²SCAN DFPT Γ-point phonons, permittivity and Born charges with their ground state (20 atoms, 32 k-points, further k-points of its own for the field's response): 37 s on 16 vCPUs (AMD EPYC).", "r²SCAN DFPT Raman tensors and χ⁽²⁾ with their ground state (20 atoms, 3×3×3 k-mesh, 5×5×5 k-mesh for the density and further k-points of its own for the field's response): 92 s on 16 vCPUs (AMD EPYC).", "Together these used 34 vCPU-minutes."]}}